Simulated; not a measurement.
{"formula": "Ti6IrZn", "space_group": "Amm2", "property": "Bader charges", "method": {"name": "r²SCAN, with Bader's analysis of the density", "program": "our DFT code", "known_error": "In our tests on over 100 crystals, our DFT code's and VASP's mean charges of an element differed by 0.01 e in the median, and by about 0.3 e at most, in perchlorates, where our DFT code's match a calculation with all the electrons."}, "notes": ["Sites are numbered by element in the order of the structure's list, and are given only where an element's atoms differ by 0.05 e or more.", "A Bader charge is not an oxidation state: in a salt it's usually smaller, and in an alloy it also counts how the atoms share the space.", "Our own script averages the atoms' charges, and gives any maximum of the density on a bond between two like atoms of a non-metal or metalloid to those atoms.", "Electrons between the atoms, as in an electride, count as an atom's unless the density has a maximum there.", "The values leave out spin–orbit coupling.", "The remaining notes are on the crystal's structure and ground state.", "r²SCAN can give a metal moments that are too large, or that the real one lacks, and can choose the wrong order."], "caution": "The crystal's structure or ground state is in some doubt; see the notes after the results.", "structure": {"cell": {"a": 4.493, "b": 6.371, "c": 9.005}, "sites": [["Ti", "2a", 0, 0, 0], ["Ti", "2b", 0.5, 0, 0.2255], ["Ti", "4d", 0, 0.2402, 0.7341], ["Ti", "4e", 0.5, 0.2299, 0.4946], ["Ir", "2a", 0, 0, 0.4817], ["Zn", "2b", 0.5, 0, 0.7673]], "relaxed_in": "r²SCAN", "starting_structure": "a calculated one from the Alexandria database"}, "values": {"mean_charges_e": {"Ti": 0.71, "Ir": -2.9, "Zn": -1.36}, "charges_of_unlike_sites_e": {"Ti1": 0.5, "Ti2": 0.23, "Ti3": 0.83, "Ti4": 0.94}, "mean_basin_volumes_Å3": {"Ti": 13.3, "Ir": 29.0, "Zn": 20.3}}, "ground_state": {"method": "r²SCAN", "program": "our DFT code", "energy_above_hull_meV_per_atom": 52, "magnetic_order": "antiferromagnetic"}, "notes_on_the_results": {"notes": ["The remaining notes are on the crystal's structure and ground state.", "Another structure of this formula, one from OQMD in space group Pm-3, lies 36 meV per atom below the crystal."]}, "run_times": {"this_property": ["Our DFT code, r²SCAN single point with Bader charges (32 atoms, 160 k-points, spin-polarised): 6.0 min on 16 vCPUs (Intel Xeon)."]}}